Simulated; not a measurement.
{"formula": "MnCu3", "space_group": "Pm-3m", "property": "Raman spectrum", "method": {"name": "harmonic modes at Γ, from force constants by displacements in r²SCAN", "program": "The DFT code, with our own scripts for the modes and their symmetries", "known_error": "In our tests on 8 metals, half of 23 measured Raman lines were met within 2.1%, but three were 13 to 15% off."}, "notes": ["The magnetic order has less symmetry than the atoms, and the modes are averaged over its domains, so any splitting that it causes is left out.", "Scattering by magnons is left out.", "The k-points can move a metal's low modes far: in our tests a denser mesh raised one by half in one metal, and made a large imaginary one real in another.", "The remaining notes are on the crystal's structure and ground state.", "r²SCAN can give a metal moments that are too large, or that the real one lacks, and can choose the wrong order."], "caution": "The crystal's structure or ground state is in some doubt; see the notes after the results.", "structure": {"cell": {"a": 3.673}, "sites": [["Mn", "1a", 0, 0, 0], ["Cu", "3c", 0, 0.5, 0.5]], "relaxed_in": "r²SCAN", "starting_structure": "an ordered model of a disordered alloy, made by putting other elements into a structure from the Materials Project or the Crystallography Open Database and relaxing it with the learned potential PET-OMat"}, "values": {"lines_allowed_by_symmetry": 0, "strongest_line_cm-1": null, "strongest_line_percent_of_area": null, "strongest_line_efficiency_1e-9_per_cm_per_sr": 0, "total_efficiency_1e-9_per_cm_per_sr": 0, "lines": [], "optical_modes_by_where_symmetry_allows_them": {"infrared": "2T1u", "neither Raman nor infrared": "T2u"}}, "ground_state": {"method": "r²SCAN", "program": "dft", "energy_above_hull_meV_per_atom": 51, "magnetic_order": "antiferromagnetic"}, "notes_on_the_results": {"notes": ["There is no first-order Raman line. Weaker scattering by pairs of phonons isn't calculated.", "A separate calculation of its harmonic spectrum, by frozen waves, found no imaginary mode at its own wavevectors.", "The remaining notes are on the crystal's structure and ground state.", "Another structure of this formula, one from the Materials Project in space group P6_3/mmc, lies 16 meV per atom below the crystal.", "In its magnetic order, a distortion strains the crystal by up to 1.4%, which is averaged out in the structure that is given."]}, "run_times": {"this_property": ["r²SCAN finite-difference Γ-point phonons with their ground state (8 atoms, 968 k-points, spin-polarised): 7.1 min on 16 vCPUs (AMD EPYC)."]}}